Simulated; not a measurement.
{"formula": "Ge0.933Zn0.067Te", "space_group": "R3m", "property": "random alloy", "of": {"alloy": "Ge1-xZnxTe", "x": 0.067}, "method": {"name": "r²SCAN+rVV10 on a special quasirandom cell of 90 atoms, at 0 K and without the entropy of mixing; the gap is HSE06's without spin–orbit coupling, self-consistent on one k-point, plus what a dense mesh adds in the end members, and with degenerate band edges averaged", "program": "Our DFT code, and icet 4.0 for the arrangement", "known_error": "In our tests on 27 semiconductors to which it gave under 1 eV, HSE06 missed the measured gap by 0.2 eV on average."}, "notes": ["A point with no name holds a band edge of an end member, and in the alloy may lie on a valley's slope.", "In our tests two codes' mixing energies differed by up to 1.3 meV per atom, which here would be 0.04 eV in the interaction parameter.", "The cell holds only 3 Zn atoms, so it is a rough stand-in for a random alloy.", "The distances are means over each shared site's 3 nearest atoms.", "The formation energy is relative to diamond Ge, hcp Zn and trigonal Te.", "Coordinates of k are in the reciprocal axes of the conventional cell."], "values": {"band_gap_eV": 0.87, "band_gap_with_spin_orbit_eV": 0.81, "gap_type": "indirect", "valence_top_at": "near k = (0.17, 0, 0.76)", "conduction_bottom_at": "zone-boundary point k = (0.5, 0, 0.5)", "least_direct_gap_eV": 1.04, "gaps_to_the_conduction_edge_at_other_points_eV": {"near k = (0.37, 0, 0.44)": 1.11, "zone-boundary point k = (0, 0, 1.5)": 1.25}, "bowing_at_this_x_eV": null, "end_members_gaps_in_this_structure_eV": {"GeTe": 0.72}, "mixing_energy_meV_per_atom": 2.0, "interaction_parameter_eV_per_shared_site": 0.064, "formation_energy_eV_per_atom": -0.058, "density_g_per_cm3": 6.1, "volume_Å3_per_atom": 27.18, "volume_above_vegards_law_percent": -0.7, "mean_nearest_neighbour_distances_Å": {"Ge–Te": 2.81, "Zn–Te": 2.62}}, "structure": {"cell": {"a": 4.167, "c": 10.845}, "sites": [[{"Ge": 0.933, "Zn": 0.067}, "3a", 0, 0, 0], ["Te", "3a", 0, 0, 0.4644]], "relaxed_in": "r²SCAN+rVV10", "starting_structure": "one between the relaxed GeTe and ZnTe, both begun in the structure of GeTe, which is a calculated one from the Materials Project"}, "ground_state": {"method": "r²SCAN+rVV10", "program": "our DFT code", "energy_above_hull_meV_per_atom": 42}, "repeats": [{"of": "a random alloy's supercell", "report": ["Where the record gives no value, any figure that this repeat has for it isn't a value either.", "VASP and our DFT code each calculated the alloy's cell and its end members' again in r²SCAN+rVV10, with the atoms held. The cell had fewer k-points than for its values, whose error the two codes share.", "VASP's mixing energy is 0.1 meV per atom lower, and its forces on the cell differ by up to 0.02 eV/Å.", "On those k-points the cell's gap is 0.61 eV in VASP, and 0.62 in our DFT code. HSE06 wasn't repeated."], "run_times": {"this_calculation": ["Our DFT code, r²SCAN+rVV10 single point with band energies (90 atoms, 1 k-point, bands at 2 k-points): 78 s on 16 vCPUs (Intel Xeon).", "Our DFT code, r²SCAN+rVV10 single point with band energies (2 atoms, 9×9×9 k-mesh, bands at 2 k-points): 8 s on 4 vCPUs (Intel Xeon).", "Our DFT code, r²SCAN+rVV10 single point with band energies (2 atoms, 9×9×9 k-mesh, bands at 2 k-points): 7 s on 4 vCPUs (AMD EPYC)."]}}], "notes_on_the_results": {"notes": ["The gap with spin–orbit coupling is HSE06's, less the 0.06 eV that the coupling takes from r²SCAN+rVV10's gap in this cell.", "The bowing has no value, since the end members' structures differ too much. Taken as they stand, the gaps would give 1.46 eV.", "That figure is of the gap from near k = (0.17, 0, 0.76) to zone-boundary point k = (0.5, 0, 0.5), which is 0.72 eV in GeTe and 4.29 in ZnTe.", "In the form that it relaxes to, ZnTe has a gap of 1.89 eV.", "ZnTe keeps this space group, but differs much from GeTe in its atoms' places or its cell's shape, and the mixing energy and Vegard's law are taken from that form.", "Among measured and predicted phases the hull is of GeTe (R-3m) and ZnTe (F-43m), and lies 40 meV per atom below those end members.", "The structure is the supercell's average, in GeTe's symmetry, and the atoms lie up to 0.59 Å from its sites. A learned potential took the relaxation's first steps, and DFT finished it."]}, "run_times": {"this_property": ["Our DFT code, r²SCAN+rVV10 single point, 3 runs (2 atoms): from 4 s (196 k-points, spin-polarised) to 10 s (360 k-points) on 4 vCPUs, summing to 19 s.", "Our DFT code, r²SCAN+rVV10 relaxation, 2 runs (2 atoms): 7 s (7×7×7 k-mesh, 8 steps) and 7 s (9×9×9 k-mesh, 6 steps) on 4 vCPUs (Intel Xeon 6975P-C).", "Our DFT code, r²SCAN+rVV10 single point with band energies, 3 runs (2 atoms, 432 k-points): from 7 s (bands at 11 k-points) to 11 s (bands at 249 k-points) on 4 vCPUs, summing to 26 s.", "Our DFT code, r²SCAN+rVV10+SOC single point with band energies (2 atoms, 6×6×6 k-mesh, bands at 10 k-points): 8 s on 4 vCPUs (Intel Xeon Platinum 8259CL).", "The learned potential PET-MAD, first guess at the structure, which DFT may not use (2 atoms): 16 s on 4 vCPUs (AMD EPYC).", "Our DFT code, r²SCAN+rVV10 single point, 3 runs (2 atoms): from 4 s (162 k-points, spin-polarised) to 8 s (360 k-points) on 4 vCPUs (Intel Xeon), summing to 18 s.", "Our DFT code, r²SCAN+rVV10 relaxation, 4 runs (2 atoms): from 5 s (98 k-points, 4 steps) to 13 s (9×9×9 k-mesh, 8 steps) on 4 vCPUs (Intel Xeon), summing to 37 s.", "Our DFT code, r²SCAN+rVV10 relaxation (90 atoms, 2×2×2 k-mesh, 6 steps): 2.4 min on 16 vCPUs (AMD EPYC).", "Our DFT code, r²SCAN+rVV10 single point with band energies, 4 runs (2 atoms): from 4 s (45 k-points, bands at 9 k-points) to 6 s (162 k-points, bands at 113 k-points) on 4 vCPUs (Intel Xeon), summing to 19 s.", "Our DFT code, r²SCAN+rVV10 single point with band energies (90 atoms, 1 k-point, bands at 10 k-points): 1.9 min on 16 vCPUs (Intel Xeon).", "The learned potential PET-MAD, relaxations of the shaken end members, with the choice of their supercell (90 atoms): 42 s on 4 vCPUs (Intel Xeon).", "Our DFT code, HSE06 single point with band energies, 4 runs (2 atoms, bands at 9 k-points): from 7 s to 11 s (both of those: 45 k-points) on 16 vCPUs, summing to 39 s.", "icet and the learned potential PET-MAD, search for a special quasirandom structure, and its relaxation to start DFT from (90 atoms): 42 s on 4 vCPUs (Intel Xeon).", "Our DFT code, r²SCAN+rVV10+SOC single point with band energies, 2 runs (2 atoms, 45 k-points, bands at 9 k-points): 7 to 8 s each on 4 vCPUs (Intel Xeon).", "Our DFT code, r²SCAN+rVV10+SOC single point with band energies (90 atoms, 1 k-point, bands at 2 k-points): 2.3 min on 16 vCPUs (Intel Xeon).", "Our DFT code, HSE06 single point with unfolded bands (90 atoms, 1 k-point, bands at 4 k-points): 48 min on 32 vCPUs (Intel Xeon).", "Together these used 28 vCPU-hours.", "Of these, the runs added for a random alloy's supercell (methods run: r²SCAN+rVV10, a learned potential, HSE06, r²SCAN+rVV10+SOC) used 28 vCPU-hours.", "A calculation may also rest on runs that weren't added for it.", "Its runs, timed or not, include those on its pure end members."]}}